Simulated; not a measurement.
{"formula": "LaFe4Al", "space_group": "Cmmm", "property": "magnetocrystalline anisotropy and orbital moments", "method": {"name": "r²SCAN with spin–orbit coupling, in the projected form, by second variation, summed by tetrahedra, without the spins' canting", "program": "dft", "known_error": "On 20 ferromagnetic metals in our tests, given their measured structures and orders, it had the measured easy direction for 16 and the anisotropy constant within a factor of two for 10, but another order can reverse its sign. r²SCAN has no unique form for spins that can tilt. On 60 random magnets with small cells, in the DFT code but with smearing, older PAW data and coarser k-meshes, the spin–orbit part in its multicollinear form, which we trust less, differed from the projected form's by a median of 21%, and had the other sign for 6."}, "notes": ["In the calculated order, spins are parallel out to 2.94 Å, and opposed in all of the Fe2–Fe2 pairs at 3.35 Å and in none of the Fe1–Fe1 pairs at 4.00 Å. An element's sites are numbered as they come in the structure. The real crystal's pattern can be another.", "The anisotropy is for 0 K, and includes the dipolar energy. We haven't tested the orbital moments against measurements.", "The remaining notes are on the crystal's structure and ground state.", "r²SCAN puts the magnetic metals Cr, Fe and Co too low in energy beside many of their compounds, so one that has been made can seem unstable, most of all where that element is among its competing phases.", "r²SCAN can give a metal moments that are too large, or that the real one lacks, and can choose the wrong order."], "structure": {"cell": {"a": 5.271, "b": 9.321, "c": 3.998}, "sites": [["La", "2a", 0, 0, 0], ["Fe", "4f", 0.25, 0.25, 0.5], ["Fe", "4i", 0, 0.3202, 0], ["Al", "2c", 0.5, 0, 0.5]], "relaxed_in": "r²SCAN", "starting_structure": "a guess, made by putting other elements into another crystal's structure, and relaxing or resizing it with learned potentials"}, "values": {"anisotropy_constant_MJ_per_m3": 0.23, "anisotropy_energy_meV_per_magnetic_atom": 0.035, "easy_axis": "a", "hard_axis": "c", "direction_is_clear_of_the_k_point_error": true, "orbital_moments_μB": {"spins along a": {"Fe1": 0.048, "Fe2": 0.043}, "spins along b": {"Fe1": 0.051, "Fe2": 0.043}}}, "ground_state": {"method": "r²SCAN", "program": "dft", "energy_above_hull_meV_per_atom": 120, "magnetic_order": "antiferromagnetic"}, "notes_on_the_results": {"notes": ["Spin–orbit coupling is added to the collinear state by second variation. In r²SCAN the spin moments within atomic spheres are Fe1 ±2.67, Fe2 ±2.67 μB.", "The easiest direction is a. Spins along b cost 0.0348 meV per magnetic atom more, and along c, the hardest, 0.2387. The barrier between the first two is K = 0.227 MJ/m³, to within about 0.036 from the k-points and how they are summed.", "In meV per magnetic atom, the energy along b less that along a is made of −0.123 from spin–orbit coupling in second variation with smearing, +0.011 from removing the smearing and +0.147 from the dipolar fields between the atoms (without a sample's shape). Half the change in each element's spin–orbit energy is La −0.007, Fe −0.112, Al −0.004. That splits what two elements cause together equally between them, and would add up to the first part if second order were exact.", "Orbital moments are means over a site's atoms, projected on orthogonalised (Löwdin) atomic orbitals, in second variation, and positive where parallel to the atom's spin.", "The dipolar part is summed over the spin density of the run without spin–orbit coupling. It leaves out each atom's field on itself, taking an atom to be all the points that lie nearest to it. With touching spheres as the atoms, it would be +0.146 meV per magnetic atom, in place of +0.147.", "In its projected form, r²SCAN sees the spin density only along the direction that is being tested, so a tilt of the spins away from that direction has no exchange field. Symmetry lets the spins cant when they lie along some of these directions. The projected form leaves out the energy of that canting, which can exceed the whole anisotropy, and reverse its sign.", "The finest k-mesh has 1,728 points. The directions' energies are summed on it by tetrahedra, which have no smearing but converge more slowly with the k-mesh. The density, the spin and orbital moments and the elements' shares have a Gaussian smearing of 0.1 eV. The PAW data and the cutoff, of 561 eV, are the defaults of the DFT code."]}, "run_times": {"this_property": ["r²SCAN single point (12 atoms, 216 k-points, spin-polarised): 28 s on 4 vCPUs (Intel Xeon).", "NumPy and SciPy, dipolar sum over the spin density: 5 s on 4 vCPUs (Intel Xeon).", "r²SCAN single point with force-theorem magnetic anisotropy, continued from the converged state (12 atoms, 216 k-points, 1,728-point k-mesh for the non-self-consistent bands, spin-polarised): 6.3 min on 4 vCPUs (Intel Xeon).", "Together these used 28 vCPU-minutes."]}}